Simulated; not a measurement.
{"formula": "Pd8Ga2P", "space_group": "P4/mmm", "property": "plasma frequency and Fermi velocity", "method": {"name": "r²SCAN", "program": "The DFT code and BoltzTraP2 26.3.1", "known_error": "In our tests on 28 metals, its plasma frequencies missed the measured ones by 13% in the median and were mostly too high, most of all in the magnets Fe and FeSn, at 1.7 and 2.6 times the measured."}, "notes": ["BoltzTraP2 interpolated the bands from 819 irreducible k-points. The sums over the Fermi surface are at 300 K, without spin–orbit coupling. The plasma frequency is Drude's, unscreened. All electrons are taken to have one mean free path λ, which isn't calculated. Correlations that make electrons heavier are left out."], "values": {"plasma_frequency_eV": 3.57, "rms_fermi_velocity_1e5_m_per_s": 4.96, "resistivity_times_mean_free_path_1e-16_ohm_m2": 20.7, "lowest_plasma_frequency_eV": 3.05, "highest_plasma_frequency_eV": 3.81, "resistivity_times_mean_free_path_along_best_axis_1e-16_ohm_m2": 18.4, "resistivity_times_mean_free_path_along_worst_axis_1e-16_ohm_m2": 27.3}, "structure": {"cell": {"a": 3.89, "c": 10.703}, "sites": [["Pd", "2e", 0, 0.5, 0.5], ["Pd", "2g", 0, 0, 0.3175], ["Pd", "4i", 0, 0.5, 0.1324], ["Ga", "2h", 0.5, 0.5, 0.3191], ["P", "1a", 0, 0, 0]], "relaxed_in": "r²SCAN", "starting_structure": "a calculated one, made by putting other elements into a structure from the Materials Project or the Crystallography Open Database and relaxing it with the learned potential PET-OMat"}, "ground_state": {"method": "r²SCAN", "program": "dft", "energy_above_hull_meV_per_atom": 20, "magnetic_order": "none"}, "notes_on_the_results": {"notes": ["The plasma frequency is 3.81 eV in the ab plane and 3.05 along c, with a root mean square of 3.57. On their own k-mesh, these sums have 0.29 states per eV and atom at the Fermi level.", "The resistivity times λ is 18.4 × 10⁻¹⁶ Ω m² in the ab plane and 27.3 along c, with a harmonic mean of 20.7."]}, "run_times": {"this_property": ["r²SCAN single point with band energies (11 atoms, 294 k-points, bands at 56 k-points): 18 s on 4 vCPUs (AMD EPYC).", "r²SCAN single point with band energies, 6 runs (11 atoms, 294 k-points): from 11 s (bands at 140 k-points) to 24 s (bands at 320 k-points) on 16 vCPUs (AMD EPYC), summing to 1.7 min.", "BoltzTraP2, band interpolation and Boltzmann transport, 4 runs (11 atoms, 10 bands): from 6 s (56 irreducible k-points) to 10 s (819 irreducible k-points) on 4 vCPUs (AMD EPYC), summing to 30 s.", "Together these used 30 vCPU-minutes."]}}